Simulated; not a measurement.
{"formula": "Li2CuSb", "space_group": "F-43m", "property": "effective masses", "method": {"name": "r²SCAN without spin–orbit coupling or phonons, as the bare bands' conductivity masses, averaged over each edge's carriers at 300 K", "program": "The DFT code and BoltzTraP2 26.3.1", "known_error": "In our tests against HSE06 with spin–orbit coupling, r²SCAN's mean masses were 8% off for the electrons of 12 semiconductors and 13% off for the holes of nine, which were mostly too light."}, "notes": ["The distance to the next band is the least at one k-point, among the states within 0.1 eV of the edge.", "Spin–orbit coupling on its heavy atoms can change the masses markedly.", "Spin–orbit coupling splits a degenerate valence top, and in our tests on nine cubic crystals made the holes' density-of-states mass 1.8 times lighter.", "The remaining notes are on the crystal's structure and ground state.", "A real form can lie above another if it is made at high pressure or temperature. DFT can also misrank two forms, as r²SCAN puts rutile above anatase, and hcp Co above bcc.", "With spin–orbit coupling a gap in r²SCAN is usually too narrow, so it needn't be nearer the real one than the gap without."], "caution": "The crystal's structure or ground state is in some doubt; see the notes after the results.", "values": {"electron_mass_mₑ": 0.48, "electron_density_of_states_mass_mₑ": 1.1, "effective_density_of_conduction_states_at_300_K_per_cm3": 2.9e+19, "conduction_bottom_at": "X", "distance_to_the_next_conduction_band_eV": 0.55, "hole_mass_mₑ": 0.21, "hole_density_of_states_mass_mₑ": 1.0, "effective_density_of_valence_states_at_300_K_per_cm3": 2.5e+19, "valence_top_at": "Γ", "distance_to_the_next_valence_band_eV": 0.0}, "structure": {"cell": {"a": 6.297}, "sites": [["Li", "4a", 0, 0, 0], ["Li", "4c", 0.25, 0.25, 0.25], ["Cu", "4b", 0.5, 0.5, 0.5], ["Sb", "4d", 0.75, 0.75, 0.75]], "relaxed_in": "r²SCAN", "starting_structure": "a calculated one from the Materials Project"}, "ground_state": {"method": "r²SCAN", "program": "dft", "energy_above_hull_meV_per_atom": 33, "magnetic_order": "none"}, "notes_on_the_results": {"notes": ["Three bands meet at the valence top.", "The remaining notes are on the crystal's structure and ground state.", "Another structure of this formula, one built by analogy with a form of Li₂CuAs, in space group P6_3/mmc, lies 7 meV per atom below the crystal.", "Without spin–orbit coupling, a narrow gap in r²SCAN of a compound of Sb, Te, Hg or Tl can be too wide as well as too narrow."]}, "run_times": {"this_property": ["r²SCAN single point with band energies, 6 runs (4 atoms, 7×7×7 k-mesh): from 4 s (bands at 35 k-points) to 20 s (bands at 320 k-points) on 4 vCPUs, summing to 64 s.", "BoltzTraP2, band interpolation and Boltzmann transport (4 atoms, 4 bands, 644 irreducible k-points): 33 s on 4 vCPUs (AMD EPYC).", "Together these used 6.5 vCPU-minutes."]}}